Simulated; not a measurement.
{"formula": "CaPO3", "space_group": "P2_1/c", "property": "Bader charges", "method": {"name": "r²SCAN, with Bader's analysis of the density", "program": "our DFT code", "known_error": "In our tests on over 100 crystals, our DFT code's and VASP's mean charges of an element differed by 0.01 e in the median, and by about 0.3 e at most, in perchlorates, where our DFT code's match a calculation with all the electrons."}, "notes": ["A Bader charge is not an oxidation state: in a salt it's usually smaller, and in an alloy it also counts how the atoms share the space.", "Our own script averages the atoms' charges, and gives any maximum of the density on a bond between two like atoms of a non-metal or metalloid to those atoms.", "The remaining notes are on the crystal's structure and ground state.", "The gap in r²SCAN is typically 20 to 30% too narrow, by our tests."], "values": {"mean_charges_e": {"Ca": 1.66, "P": 3.03, "O": -1.56}, "mean_basin_volumes_Å3": {"Ca": 12.7, "P": 5.5, "O": 18.9}}, "structure": {"cell": {"a": 5.927, "b": 5.381, "c": 10.55, "beta": 114.09}, "sites": [["Ca", "4e", 0.2104, 0.0534, 0.1851], ["P", "4e", 0.3378, 0.5775, 0.417], ["O", "4e", 0.1836, 0.6944, 0.4877], ["O", "4e", 0.1801, 0.1284, 0.8204], ["O", "4e", 0.443, 0.7523, 0.3398]], "relaxed_in": "r²SCAN", "starting_structure": "a calculated one from the Alexandria database"}, "ground_state": {"method": "r²SCAN", "program": "our DFT code", "energy_above_hull_meV_per_atom": 107, "magnetic_order": "none"}, "notes_on_the_results": {"notes": ["The basins leave out 2% of the cell, where the density is under 0.001 electrons per bohr³."]}, "run_times": {"this_property": ["Our DFT code, r²SCAN single point with Bader charges (20 atoms, 120 k-points): 20 s on 16 vCPUs (AMD EPYC)."]}}